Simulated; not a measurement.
{"formula": "Ti4CoN2", "space_group": "Cmcm", "property": "electric field gradients and quadrupole couplings", "method": {"name": "r²SCAN", "program": "dft", "known_error": "In our tests on 74 crystals, none a known magnet or with a U, 83 quadrupole couplings lay typically 10% from the measured ones, but small ones can be far off, and in four salts with nearly degenerate d orbitals Fe's Mössbauer splittings were mostly 1.6 to 3 times too large."}, "notes": ["The gradients are for atoms at rest. Vzz is the tensor's principal value of largest size. A coupling is the size of eQVzz/h, for the isotope's tabulated quadrupole moment Q (Stone, IAEA, INDC(NDS)-0833, 2021). A site's number counts its element's sites in the structure's order.", "The gradients are those of the magnetic state, whose order, uneven filling of the orbitals or slight distortion can give a site a gradient or an asymmetry that the structure's symmetry forbids. Where it makes a site's atoms differ, the largest is given. An NQR line leaves out the hyperfine field of that order, which would split it.", "The remaining notes are on the crystal's structure and ground state.", "r²SCAN can give a metal moments that are too large, or that the real one lacks, and can choose the wrong order."], "caution": "Some of these results are doubtful; see the notes after them.", "values": {"sites": {"Ti1": {"Vzz_1e21_V_per_m2": 2.38, "asymmetry": 0.39, "isotope": "49Ti", "quadrupole_coupling_size_MHz": 14.2, "highest_NQR_line_MHz": 2.99}, "Ti2": {"Vzz_1e21_V_per_m2": 1.67, "asymmetry": 0.42, "isotope": "49Ti", "quadrupole_coupling_size_MHz": 9.99, "highest_NQR_line_MHz": 2.1}, "Ti3": {"Vzz_1e21_V_per_m2": -1.61, "asymmetry": 0.84, "isotope": "49Ti", "quadrupole_coupling_size_MHz": 9.62, "highest_NQR_line_MHz": 1.91}, "Co": {"Vzz_1e21_V_per_m2": 6.19, "asymmetry": 0.8, "Vzz_axis": "along a", "isotope": "59Co", "quadrupole_coupling_size_MHz": 62.9, "highest_NQR_line_MHz": 12.6}, "N": {"Vzz_1e21_V_per_m2": -0.14, "asymmetry": 0.51, "isotope": "14N", "quadrupole_coupling_size_MHz": 0.067, "highest_NQR_line_MHz": 0.059}}}, "structure": {"cell": {"a": 3.002, "b": 10.154, "c": 10.747}, "sites": [["Ti", "4a", 0, 0, 0], ["Ti", "4c", 0, 0.4283, 0.25], ["Ti", "8f", 0, 0.2671, 0.61], ["Co", "4c", 0, 0.1103, 0.25], ["N", "8f", 0, 0.3656, 0.0594]], "relaxed_in": "r²SCAN", "starting_structure": "a calculated one from the Alexandria database"}, "ground_state": {"method": "r²SCAN", "program": "dft", "energy_above_hull_meV_per_atom": 21, "magnetic_order": "antiferromagnetic"}, "notes_on_the_results": {"notes": ["By Löwdin's projections, Co's d orbitals hold 7.86 electrons, and dxy + dx²−y² − (dxz + dyz)/2 − dz² is +0.08, with z along the axis of Vzz. These counts move charge from anions to cations, so they compare only between sites with like neighbours, and to about 0.03 electron. A positive imbalance makes Vzz more positive, but uneven p orbitals, which aren't counted, often outweigh it.", "At Ti1, Ti2, Ti3 and N, a coarser mesh of k-points may change the gradient by up to a quarter, or by 0.04 × 10²¹ V/m² where it is small.", "Where the asymmetry is near 1, Vzz's sign and axis say little."]}, "run_times": {"this_property": ["r²SCAN single point with electric field gradients, 2 runs (28 atoms, spin-polarised): 81 s (162 k-points) and 2.2 min (312 k-points) on 16 vCPUs (AMD EPYC).", "r²SCAN single point (28 atoms, 288 k-points, spin-polarised): 2.6 min on 16 vCPUs (AMD EPYC).", "Together these used 98 vCPU-minutes."]}}